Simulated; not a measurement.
{"formula": "Rb2BePo2", "space_group": "Ibam", "property": "spin–orbit splittings at the band edges", "method": {"name": "r²SCAN with spin–orbit coupling", "program": "dft", "known_error": "In our tests on 11 semiconductors with no atom heavier than tellurium, r²SCAN's split-off energies were typically 5% under the measured ones (in Carrier and Wei, arXiv:cond-mat/0403409), while its gaps are usually too narrow, and its spin splittings have had only one test against measurement (Sakano et al., arXiv:1205.3005)."}, "notes": ["The bands, and so the gap, were made self-consistent with spin–orbit coupling, with no atom moved.", "The crystal has an inversion, which with time reversal keeps every level twofold, so no band's spins are split.", "Coordinates of k are in the reciprocal axes of the conventional cell.", "The remaining notes are on the crystal's structure and ground state.", "Nearly all the compounds of Po from which the hull is built are copies of like elements' compounds, so a missing competing phase is likelier than usual.", "Without spin–orbit coupling, the gap in r²SCAN+rVV10 of a compound of Pb, Bi or Po can be far wider than the real one, as it is in PbTe and Bi₂Te₃.", "With spin–orbit coupling a gap in r²SCAN+rVV10 is usually too narrow, so it needn't be nearer the real one than the gap without."], "caution": "Some of these results are doubtful; see the notes after them.", "values": {"r²SCAN_gap_without_the_coupling_eV": 2.09, "r²SCAN_gap_with_the_coupling_eV": 1.56, "valence_top_at": "near k = (0, 0, 0.2)", "conduction_bottom_at": "Γ", "valence_spin_splitting_meV": 0, "valence_spin_splitting_coefficient_α_eV_Å": 0, "conduction_spin_splitting_meV": 0, "conduction_spin_splitting_coefficient_α_eV_Å": 0}, "structure": {"cell": {"a": 7.546, "b": 14.586, "c": 6.908}, "sites": [["Rb", "8j", 0.1759, 0.3578, 0], ["Be", "4a", 0, 0, 0.25], ["Po", "8j", 0.1745, 0.0993, 0]], "relaxed_in": "r²SCAN+rVV10", "starting_structure": "a guess, made by putting other elements into another crystal's structure, with its cell estimated from like compounds, by learned potentials and a fit to DFT's volumes"}, "ground_state": {"method": "r²SCAN+rVV10", "program": "dft", "energy_above_hull_meV_per_atom": 0, "magnetic_order": "none"}, "notes_on_the_results": {"notes": ["Without the coupling, the valence edge at the zone-boundary point k = (0, 1, 0) has three levels within 284 meV. With it, the second pair of levels there lies 242 meV lower than the first, and the third 646 meV lower. The closest fit to one threefold level has a split-off energy of 479 meV. That doesn't count as a value, since without the coupling another level lies 825 meV lower, and the coupling here may be strong enough to mingle the two.", "Without the coupling, the conduction edge isn't a threefold level that lies clear of the other bands, so it gets no split-off energy."]}, "run_times": {"this_property": ["r²SCAN single point, 2 runs (10 atoms): 15 s (32 k-points) and 30 s (120 k-points) on 4 vCPUs (Intel Xeon).", "r²SCAN single point with band energies, 2 runs (10 atoms, 32 k-points): 19 s (bands at 8 k-points) and 37 s (bands at 30 k-points) on 4 vCPUs (Intel Xeon).", "r²SCAN+SOC single point with band energies (10 atoms, 32 k-points, with a search for the band edges over many further k-points): 5.1 min on 16 vCPUs (Intel Xeon).", "Together these used 89 vCPU-minutes."]}}